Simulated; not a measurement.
{"formula": "NaSbO2", "space_group": "C2/c", "property": "lattice thermal conductivity", "of": {"temperature_K": 600}, "method": {"name": "the phonons' Boltzmann equation with three-phonon, four-phonon and isotope scattering, and wave-like tunnelling between branches, on forces from r²SCAN", "program": "The DFT code, phono3py 4.13 and FourPhonon 1.3, with our own scripts for the force constants", "known_error": "In our tests near 300 K, some in PBEsol, crystals that were too anharmonic for this method or had imaginary modes came out at 0.3 to 4 times the measured value."}, "notes": ["The crystal is taken as perfectly ordered, and any mixing of its elements on one kind of site, as in a solid solution, would usually lower the conductivity, and greatly if their masses differ widely.", "Wavevectors q are in the reciprocal axes of the conventional cell.", "The values leave out spin–orbit coupling.", "The remaining notes are on the crystal's structure and ground state.", "The gap in r²SCAN is typically 20 to 30% too narrow, by our tests."], "caution": "Some of these results are doubtful; see the notes after them.", "structure": {"cell": {"a": 7.509, "b": 7.605, "c": 5.545, "beta": 128.62}, "sites": [["Na", "4e", 0, 0.1189, 0.25], ["Sb", "4e", 0, 0.6105, 0.25], ["O", "8f", 0.2003, 0.4445, 0.2457]], "relaxed_in": "r²SCAN", "starting_structure": "a calculated one from the Open Quantum Materials Database"}, "values": {"conductivity_W_per_m_K": null}, "ground_state": {"method": "r²SCAN", "program": "dft", "energy_above_hull_meV_per_atom": 13, "magnetic_order": "none"}, "notes_on_the_results": {"notes": ["The conductivity isn't settled, since at 600 K the calculated widths of its phonons are on average 52.8% of their frequencies, counting none as over 100%, and we trust this perturbation theory only up to 8%. Without four-phonon scattering, whose calculated rates are unsure once they are so high, the mean width would be 31.6%. The fitted force constants give no imaginary phonon.", "The solution itself came to 0.69 W/(m K), as a mean over directions. That and the figures below may be far off, and count as no values. In our tests, crystals that were too anharmonic mostly came out at 0.4 to 0.9 times their measured conductivities, but CuI at 4 times. The force constants were fitted to the forces in 178 randomly displaced supercells, with Born charges found by perturbation theory with r²SCAN.", "By direction, the solution came to 0.81 W/(m K) along a, 0.43 along b and 0.98 along c, and its principal values are 0.43, 0.65 and 0.98. The lowest lies along b.", "The heat capacity is 2.55 MJ/(m³ K). In displacements as large as classical thermal motion's, the cubic forces are 26% of the harmonic ones. The strongest bonds set that figure, which says little of a loosely held atom. Over all the modes, most of which carry little heat, the phonons' widths are on average 52.8% of their frequencies, and would be 31.6% without four-phonon scattering. Four-phonon collisions make 51% of the scattering of those that carry the heat.", "Half of the heat is carried by phonons below 333 cm⁻¹, and nine tenths below 614, in a spectrum that reaches 660. Half is carried by free paths of over 0.24 nm, in modes that hold 4.9% of the heat capacity. Half is carried by phonons that are faster than 2.1 km/s, and half by those that live longer than 0.10 ps. These medians follow whichever modes still carry the heat, so more scattering can raise them. Those figures are of the mean over directions. In the worst one, half of the heat is carried by modes that hold 2.0% of the heat capacity, and the carriers' velocities have a median component that way of 1.3 km/s, and their lifetimes a median of 0.11 ps. In the best, those are 3.5%, 1.9 km/s and 0.08 ps.", "By frequency, in steps of 100 cm⁻¹ from zero, the shares of the heat are 24, 9, 11, 19, 10, 14 and 12%. By branch, counted from the lowest at each wavevector, the first 6 carry 9, 7, 6, 1, 1 and 1%, and the other 18 together 75%.", "These are the 8 modes with the largest shares of the heat on this mesh of 1,078 wavevectors, each with its number of equivalent wavevectors, its frequency, speed and lifetime, and their joint share: branch 21 at q = (0, 0, 1/11), ×2, 540 cm⁻¹, 29 km/s, 0.10 ps, 3.4%; branch 20 at q = (0, 1/7, 1/11), ×4, 453 cm⁻¹, 15 km/s, 0.07 ps, 1.3%; branch 2 at q = (0, 0, 1/11), ×2, 23 cm⁻¹, 3.2 km/s, 1.5 ps, 1.3%; branch 17 at q = (1/7, 1/7, −1/11), ×4, 364 cm⁻¹, 16 km/s, 0.04 ps, 1.0%; branch 1 at q = (0, 0, 1/11), ×2, 15 cm⁻¹, 2.2 km/s, 2.1 ps, 0.9%; branch 17 at q = (1/7, 1/7, 0), ×4, 333 cm⁻¹, 11 km/s, 0.07 ps, 0.8%; branch 17 at q = (1/7, 0, 0), ×2, 331 cm⁻¹, 18 km/s, 0.05 ps, 0.8%; branch 3 at q = (1/7, 1/7, −1/11), ×4, 37 cm⁻¹, 4.4 km/s, 0.28 ps, 0.7%. The modes nearest Γ also stand for the longer waves that the mesh misses, so their shares, and those of the lowest frequencies, depend on the mesh. The four-phonon rates are sampled at random, so the lifetime and share of a mode that is scattered mostly that way can be far off.", "It would be 31% higher without four-phonon scattering, the same with one isotope of each element, and the same by relaxation times, which treat every collision as resisting the flow. Tunnelling between modes gives 79% of it, or 0.54 W/(m K), which is left out of the shares of the heat above. In grains of 100 nm, whose walls scatter every phonon, it is 0.69 W/(m K), or 100% as much. That includes 0.54 W/(m K) of tunnelling, which was calculated again with the walls' scattering added to the modes' widths. Of the heat in those grains, tunnelling aside, half is carried below 333 cm⁻¹ and nine tenths below 614, and the lowest three branches carry 22%. With tunnelling, the conductivity within such a grain is 0.81 W/(m K) along a, 0.43 along b and 0.98 along c. Tunnelling isn't calculated again for the mean values without four-phonon scattering and with one isotope of each element, but is held at 0.54 W/(m K).", "By the fitted force constants, the lowest optical mode at Γ is 60 cm⁻¹, with 63% of its kinetic energy on O and 37% on Na; and the lowest mode of the waves that double the cell, at q = (1/2, 1/2, 1/2), is 24 cm⁻¹, with 62% of its kinetic energy on Sb, 25% on O and 13% on Na. Under 40 cm⁻¹ the fit can be off by tens of cm⁻¹, and can hide a weak instability. A mode can be low because its atoms are heavy, so these shares needn't show which atom is held most loosely.", "At 600 K its phonons are strongly damped. Heat then also shifts their frequencies, which is left out, and can change the value by a third or more.", "A separate calculation of its harmonic spectrum, by frozen waves, found no imaginary mode at its own wavevectors.", "The remaining notes are on the crystal's structure and ground state.", "Learned potentials relaxed some other structures of this formula and put them higher, and DFT didn't calculate them, so one may still be lower."]}, "run_times": {"this_property": ["Drawing of randomly displaced supercells: 2 s on 4 vCPUs (Intel Xeon).", "r²SCAN single point, 52 runs: from 4 s to 30 s (both of those: 40 atoms, 12 k-points) on 16 vCPUs, summing to 9.8 min.", "r²SCAN single point, 130 runs: from 7 s (24 atoms, 12 k-points) to 32 s (40 atoms, 9 k-points) on 4 vCPUs, summing to 34 min.", "r²SCAN DFPT permittivity and Born charges with their ground state (8 atoms, 5×5×5 k-mesh, further k-points of its own for the field's response): 82 s on 16 vCPUs (Intel Xeon).", "phono3py and FourPhonon, phonon Boltzmann transport with three-phonon scattering and randomly sampled four-phonon processes, after a fit of force constants to given forces (8 atoms, 1,078 three-phonon q-points): 4.9 min on 16 vCPUs (AMD EPYC).", "Together these used 6.5 vCPU-hours."]}}